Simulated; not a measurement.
{"formula": "CaAl2Ge2O8", "space_group": "P-3", "property": "large polarons", "method": {"name": "r²SCAN, by Fröhlich's model and Feynman's solution of it, from the band masses, the Born charges and the vibrations at Γ", "program": "dft", "known_error": "In our tests on six simple semiconductors and halides, the electrons' coupling lay within 20% of the value that follows from measurements in five (listed by Devreese, arXiv:cond-mat/0004497) and was half of it in CuCl (whose measured phonon we took from memory), and holes, edges of d or f bands and compounds of Pb, Bi or Po weren't tested."}, "notes": ["Masses are in electron masses, at the polar phonons' energy from each band edge, and α is the Fröhlich coupling. The model leaves out short-range forces, which can trap a carrier whatever its α.", "Here k is in the reciprocal vectors of the cell that is given.", "The remaining notes are on the crystal's structure and ground state.", "The gap in r²SCAN is typically 20 to 30% too narrow, by our tests."], "caution": "Some of these results are doubtful; see the notes after them.", "values": {"electron_frohlich_coupling": 2.32, "electron_polaron_binding_meV": 150, "electron_polaron_mass_m_e": 0.71, "hole_frohlich_coupling": 10.4, "hole_polaron_binding_meV": null, "hole_polaron_mass_m_e": null, "mean_longitudinal_polar_phonon_meV": 63}, "structure": {"cell": {"a": 5.232, "c": 7.496}, "sites": [["Ca", "1a", 0, 0, 0], ["Al", "2d", "1/3", "2/3", 0.2737], ["Ge", "2d", "1/3", "2/3", 0.727], ["O", "2d", "1/3", "2/3", 0.5005], ["O", "6g", 0.0009, 0.3747, 0.8121]], "relaxed_in": "r²SCAN", "starting_structure": "a calculated one, made by putting other elements into a structure from the Materials Project or the Crystallography Open Database and relaxing it with the learned potential PET-OMat"}, "ground_state": {"method": "r²SCAN", "program": "dft", "energy_above_hull_meV_per_atom": 42, "magnetic_order": "none"}, "notes_on_the_results": {"notes": ["ε∞ is 2.70 and ε₀ is 6.90, and 1/ε∞ − 1/ε₀, as a mean over directions, is 0.224. The longitudinal polar modes that screen most lie between 27 and 109 meV. One mean stands for them only roughly.", "Electrons, at Γ: the conductivity mass is 0.45, and α uses ⟨√m⟩² = 0.45. Summed over the polar modes, α is 2.32, and with a mean phonon of 63 meV the length √(ħ/2mω) is 11.6 Å. The polaron is bound by 150 meV, and its mass is 0.71.", "Holes, at a point near k = (0.67, −0.33, 0.47): the conductivity mass is 7.5, and α uses ⟨√m⟩² = 9.5. Summed over the polar modes, α is 10.35, and with a mean phonon of 64 meV the length √(ħ/2mω) is 2.5 Å. The polaron is bound by 910 meV, and its mass is 8700. With the band's anisotropy, the coupling is taken to add to the polaron's mass as α = 16.31 would in a round band. By direction and band, the masses run from about 4.0 to 91 or more, so one mass stands for them only roughly. The polaron's binding and mass count as no value, since so strongly coupled a carrier may well trap itself and hop, which a large polaron's model doesn't describe."]}, "run_times": {"this_property": ["r²SCAN DFPT Γ-point phonons, permittivity and Born charges with their ground state (13 atoms, 48 k-points, further k-points of its own for the field's response): 30 s on 4 vCPUs (AMD EPYC 9R45).", "r²SCAN single point with band energies, 2 runs (13 atoms, 48 k-points): 6 s (bands at 1 k-point) and 13 s (bands at 77 k-points) on 4 vCPUs (AMD EPYC).", "r²SCAN single point with band energies (13 atoms, 48 k-points, bands at 134 k-points): 9 s on 16 vCPUs (AMD EPYC).", "Together these used 5.7 vCPU-minutes."]}}